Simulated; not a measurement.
{"film": "amorphous In–Zn oxide (In:Zn = 5:1)", "defect": "one added H", "series": "Added H atoms in amorphous In–Zn oxide (In:Zn = 5:1), from site to site", "method": "Plane-wave PAW DFT in our DFT code, at the one k-point (¼, ¼, ¼) and at the film's own fixed lattice. r²SCAN found the structures, with the middle of a smooth cutoff at 330 eV in the searches and then at 540 eV. HSE06, DD-PBE0 and HISS are single points at those structures, at 510 eV. DD-PBE0 has 1/ε∞ = 0.244 of exact exchange, by the film's calculated ε∞, and HISS is a double range-separated hybrid. An even number of electrons was relaxed without spin, and then tested for a lower magnetic state in r²SCAN, but in the hybrids only at saddles with a narrow gap. \"HSE06, relaxed\" is no single point, but has each structure converged again in HSE06. At each charge DFT relaxed starting structures about the site, and for a full shell that stayed there a learned potential proposed more. The lowest form at the site was taken, which needn't be the lowest in the cell. Where hops were searched, it then settled, step by step, into any lower minimum that it reaches with its electrons kept, either over less than 0.2 eV or, if that minimum is no hop away, by a way no higher than its lowest hop. Values are for the settled form unless they say otherwise. H was searched throughout one sphere, of radius 3.5 Å about an O, so its forms lie at different places. At +1 it's a hydroxyl. At −1 it was searched as H⁻ on metal, and separately as a hydroxyl beside two electrons that metals trap within 4.2 Å of the H, and a level takes the lower of those in each method unless it says otherwise. That second search mostly began by drawing two metals together as the O between them made way. It had no learned potential, hops or settling, so how fast its form arises is unknown, and charge 0 wasn't started from it. A formation energy has the Fermi level at the conduction edge, counts O from ½O₂ and H from ½H₂ at rest, and has Kumagai and Oba's correction for a charge's images. A level (q/q′) is the Fermi level at which those charges tie. Levels are counted from the same method's conduction edge in the perfect cell, with its atoms at rest, so a negative one is in the gap and a positive one in the band. That edge is at Γ, from a 2×2×2 mesh. Electrons that spread over more than a quarter of the atoms are the band's, and give no value. Atoms' shares and charges, lengths and harmonic wavenumbers are r²SCAN's. A free energy adds the ideal gas and three modes for each atom that comes or goes, and no other change in the film's vibrations or edges. To see whether the glass itself had relaxed, each full shell's form was undone, with any missing O put back in the best of up to 25 holes. A form one hop away wasn't, and may include such a gain. It's the end of one of the lowest few hops, and others may end lower. In, Ga and Zn count as bonded to O within 2.65, 2.35 and 2.5 Å, and to H within 2.45, 2.2 and 2.25. A bond to O is broken or made if it passes that by 0.15 Å on both sides. Coordinates are in Å from the O, the vacant site, the H or the middle of two H.", "film's_making": "The film is modelled by 7 cubic, periodic and stoichiometric cells of 174 atoms, with no surface and no hydrogen of their own. A learned potential cooled each from a melt, at 30 K/ps from 1,900 to 700 K, at no pressure. Most compositions were cooled more slowly, but those like this one then tend to crystallise. 1 more of this film's cells was dropped for beginning to crystallise. r²SCAN relaxed the cells to zero pressure, though a cube keeps a shear stress of about 1 GPa, and aged them: it put a vacancy (neutral, and +2) or a proton at each O, or a hydride beside each metal atom, relaxed, undid that and relaxed again, and kept any form that was over 0.04 eV lower with no O–O or metal–metal bond. A wider search can still find lower ones. A sputtered or ALD film isn't made so, and its structure may differ.", "known_errors": "At 34 sites r²SCAN's search was repeated with twice the effort and another seed. Of their 60 forms, 49 kept their energy within 0.05 eV. Seven came out lower, by up to 0.4 eV (about 30% of r²SCAN's gap), and four higher, by up to 0.75. Forms in five compositions were relaxed again in cells eight times as large, in r²SCAN at the lower cutoff and with no new search. Some bare vacancies then gave their electrons to the band, and fell by 0.4 to 1.5 eV (30% of r²SCAN's gap or more), so the small cell can hold forms that a film wouldn't. They were all three neutral ones whose filled level lay within 0.3 eV of the conduction edge, three of 13 from there to 0.7, and seven of nine at +1 within 0.6, but none of 13 deeper forms. With electrons kept at the defect, 39 levels moved by 0.05 eV (root mean square; 4% of that gap), and 81 formation energies by 0.06, but 20 others, in which more than five atoms move over 0.5 Å, by 0.18 (15%). At the same structures, 16 r²SCAN levels differed in VASP by 0.04 eV, and 40 formation energies by 0.07 (root mean squares; 3 and 5% of the gap). From each method's conduction edge, 29 levels lay on average 0.57 eV higher in r²SCAN than in the RPA with G₀W₀'s edge, and 0.40 higher in HSE06 (19 and 14% of G₀W₀'s gap). DD-PBE0's and HISS's differed from the RPA's by 2 and 5% of it (root mean squares), though their gaps are 17% wider. Those tests were made before the hydroxyl was searched at −1. With about twice the starts its energy stayed within 0.05 eV at 17 of 24 sites, fell at six, by up to 0.3 eV (about 25% of r²SCAN's gap), and rose at one, by 0.4. A site then also starts from the whole cell's other minima, which lowered about one in eight, by a median of 0.3 eV and up to 1.2. Others may be missed by as much. In cells eight times as large, 20 forms with two electrons trapped beside one H were relaxed again too. Five of the nine whose filled level lay over r²SCAN's conduction edge or within 0.3 eV of it gave them to the band, but none of 11 deeper ones. With their electrons kept, their levels moved by 0.05 eV (root mean square; 3% of r²SCAN's gap). With the hydroxyl, 13 r²SCAN levels differed in VASP by 0.02 eV (2% of the gap), and 11 lay on average 0.57 eV over the RPA's, HSE06's 0.36 over, DD-PBE0's 0.04 under and HISS's 0.06 over (19, 12, 1 and 2% of G₀W₀'s gap). The correction for images puts its whole charge at the H, which by a model of two point charges lowers its level by about 0.02 eV.", "lab_check": "We found no measured thermodynamic level or formation energy of this defect in an amorphous film, so those and their trends with composition are unchecked. r²SCAN and HSE06 make H a shallow donor in crystalline ZnO, In₂O₃ and β-Ga₂O₃, as H or muonium is observed to be, while DD-PBE0 and HISS put its (+1/−1) level 0.3 eV under β-Ga₂O₃'s conduction edge. In dense amorphous InGaZnO₄ each method makes the lowest H⁺ stabler than the lowest H⁻ up to the conduction edge, in all eight cells, and in HSE06 no neutral atom was stable at any of 58 sites, as measured carriers and muons imply. A hydroxyl beside two trapped electrons, which was searched after that check, is stabler than the cell's lowest H⁺ at the edge in one of them in DD-PBE0 and HISS, and in none in r²SCAN or HSE06. With no bar set, H⁻'s filled level there (at the 50 or so sites where it stood out from the valence band) was on average 27% shallower in HSE06 than a measured state that grows with H but may be OH's, and 3 to 6% deeper in HISS and DD-PBE0. Five of hydrogen's harmonic wavenumbers in crystalline ZnO and In₂O₃ were 5.3% from measured ones in r²SCAN (root mean square, with the stretches' anharmonicity taken out), which just misses our bar of 5%. HSE06's gap of amorphous InGaZnO₄ is 21% under measured ones, and DD-PBE0's and HISS's are 8 to 9% over.", "cell": {"atoms": "In60 Zn12 O102", "side_Å": 13.26, "film's_density_g/cm³": 6.63}, "site": "cell 7, site 89, an O that was chosen at random, apart from its cell's others", "cell's_gap_eV": {"r²SCAN": 0.7, "HSE06": 1.76, "DD-PBE0": 2.39, "HISS": 2.64, "HSE06, relaxed": 1.83}, "calculated_static_permittivity_in_the_correction": 15.4, "charges": [{"charge": "+1", "starting_structures": "55, of which 12 went to another place or bonding", "hydrogen_is": "a hydroxyl", "hydrogen": [{"nearest_O_Å": 1.026, "next_O_Å": 1.53, "between_those_O_Å": 2.55, "nearest_O's_metals": "Zn at 1.98 Å (4 O), Zn at 2.12 Å (5 O), In at 2.21 Å (6 O)", "Bader_charge_e": 0.62}], "from_the_chosen_site_Å": 3.45, "film's_change": {"furthest_move": "O by 0.64 Å", "move_over_0.5_Å": "3 O", "bonds_broken": "2 In–O and 1 Zn–O", "bonds_made": "2 In–O"}, "H's_wavenumbers_cm⁻¹": [2529, 1244, 1164], "of_which_the_images'_correction_in_r²SCAN_eV": 0.05}, {"charge": "0", "searched_without": "any start from the hydroxyl beside trapped electrons, which with one electron may be a form too, and the lowest", "starting_structures": "2, of which 1 trapped their charge elsewhere in the film and 1 gave electrons to the conduction band", "no_form": "r²SCAN found none here, and the hybrids weren't tried."}, {"charge": "−1", "starting_structures": "45, of which 23 gave electrons to the conduction band and 1 went to another place or bonding", "hydrogen_is": "H on metal", "hydrogen": [{"nearest_O_Å": 2.669, "its_metals": "In at 1.91 Å (5 O), In at 1.94 Å (5 O)", "Bader_charge_e": -0.46}], "film's_change": {"furthest_move": "O by 2.29 Å", "move_over_0.5_Å": "7 O, 5 In and 1 Zn", "bonds_broken": "5 In–O and 1 Zn–O", "bonds_made": "6 In–O and 2 Zn–O"}, "H's_wavenumbers_cm⁻¹": [1449, 769, 619], "highest_filled_Kohn–Sham_level_with_over_8%_on_H,_where_near_or_over_the_valence_edge_eV": {"HSE06": -1.73, "DD-PBE0": -2.36, "HISS": -2.57, "HSE06, relaxed": -1.77}, "of_which_the_images'_correction_in_r²SCAN_eV": 0.06}, {"charge": "−1", "starting_structures": "99, of which 75 gave electrons to the conduction band, 7 trapped their charge elsewhere in the film and 2 went to another place or bonding", "hydrogen_is": "a hydroxyl", "hydrogen": [{"nearest_O_Å": 0.979, "next_O_Å": 2.71, "between_those_O_Å": 3.09, "nearest_O's_metals": "In at 2.18 Å (4 O), In at 2.32 Å (6 O), In at 2.32 Å (6 O)", "Bader_charge_e": 0.54}], "trapped_electrons": {"of_the_highest_filled_level": "In with 3 O has 25% (and gains 0.88 e), In with 5 O has 6% (and gains 0.18 e)", "closest_of_those_metals": "In–In at 3.09 Å, against 3.41 in the perfect film"}, "from_the_chosen_site_Å": 2.97, "film's_change": {"furthest_move": "O by 1.52 Å", "move_over_0.5_Å": "10 O and 2 In", "bonds_broken": "7 In–O", "bonds_made": "9 In–O and 1 Zn–O"}, "H's_wavenumbers_cm⁻¹": [3422, 812, 702], "trapped_electrons'_Kohn–Sham_level_eV": {"r²SCAN": -0.23, "HSE06": -0.7, "DD-PBE0": -1.3, "HISS": -1.14, "HSE06, relaxed": -0.78}, "of_which_the_images'_correction_in_r²SCAN_eV": 0.04, "relaxed_at_+1,_in_r²SCAN_at_the_lower_cutoff": {"over_the_form_given_at_+1_eV": 0.84, "film's_furthest_atom_from_its_first_place_Å": 0.97}}], "that_level_with_each_form_at_−1_eV": {"searched as H⁻ on metal": {"r²SCAN": 1.39, "HSE06": 1.3, "DD-PBE0": 1.02, "HISS": 0.93, "HSE06, relaxed": 1.25}}, "stable_charge_at_the_conduction_edge,_before_any_hop": {"r²SCAN": "+1", "HSE06": "+1", "DD-PBE0": "+1", "HISS": "+1", "HSE06, relaxed": "+1"}, "those_methods_agree_on_it": true, "notes": ["In the first form at −1, the film doesn't go back once the defect is undone, but in r²SCAN stays 0.16 eV over where it began.", "In the second form at −1, in r²SCAN, the highest filled level lies over the conduction edge or within 0.3 eV of it, so in a larger cell the band may take its electrons.", "In the second form at −1, a start whose charge was trapped further off, and so doesn't count as this defect's, lay 0.1 eV lower in the search.", "In the second form at −1, the film doesn't go back once the defect is undone, but in r²SCAN stays 0.13 eV over where it began.", "The second search at −1 passed over 5 of its lowest minima, as undoing such a one left the glass itself lower."], "note_on_the_runs": "A run of rough relaxations has up to four, with the time of all and the steps of the longest.", "run_times": ["rough r²SCAN relaxations of a search, in our DFT code, 29 runs (174 to 175 atoms): 66 to 739 s each on 8 vCPUs (AMD EPYC, Intel Xeon).", "relaxations with a learned potential, and not DFT, 2 runs (175 atoms): 9 s each on one shared H100.", "rough r²SCAN relaxations of a search, in our DFT code, 35 runs (174 to 175 atoms): 174 to 2,603 s each on 4 vCPUs (AMD EPYC, Intel Xeon).", "r²SCAN relaxation and single point, in our DFT code, 6 runs (174 to 175 atoms): 205 to 762 s each on 8 vCPUs (AMD EPYC, Intel Xeon).", "single points in HSE06, DD-PBE0, HISS, with the search for lower states, in our DFT code (175 atoms): 703 s on 16 vCPUs (AMD EPYC).", "HSE06 relaxation and single point, in our DFT code (175 atoms): 545 s on 16 vCPUs (AMD EPYC).", "r²SCAN force constants by finite differences, in our DFT code, 3 runs (175 atoms): 630 to 816 s each on 8 vCPUs (Intel Xeon).", "single points in HSE06, DD-PBE0, HISS, with the search for lower states, in our DFT code, 2 runs (175 atoms): 42 to 46 s each on one H100.", "HSE06 relaxation and single point, in our DFT code, 2 runs (175 atoms): 23 to 37 s each on one H100.", "the molecule H₂ in each method, in our DFT code (2 atoms): 63 s on one H200.", "rough r²SCAN relaxations of a search, in our DFT code (174 atoms): 8 s on one H200.", "r²SCAN relaxation and single point, in our DFT code (174 atoms): 17 s on one H200.", "single points in HSE06, DD-PBE0, HISS, with the search for lower states, in our DFT code (174 atoms): 43 s on one H200.", "HSE06 relaxation and single point, in our DFT code (174 atoms): 25 s on one H200.", "single points in r²SCAN, HSE06, DD-PBE0, HISS, with the search for lower states, in our DFT code (174 atoms): 135 s on one H200.", "single points in HSE06, with the search for lower states, in our DFT code (174 atoms): 39 s on one H200."]}